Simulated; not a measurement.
{"formula": "BaYAuSe3", "space_group": "P2_1/m", "property": "refractive index and optical absorption", "method": {"name": "r²SCAN+rVV10 by independent particles, moved to HSE06's gap, without excitons, local fields, phonons or spin–orbit coupling", "program": "dft", "known_error": "In our tests on 54 crystals with direct gaps over 1.2 eV, it missed the refractive index measured below the gap by 3% on average, while Abbe numbers were about a quarter too high, and absorption near the edge was often only half the measured."}, "notes": ["If p, d or f levels of Au form a band edge, spin–orbit coupling mixes them, which can brighten a weak or forbidden transition, though not one that parity forbids, and can shrink the spread between polarisations.", "The onsets share the error of HSE06's gap. In our tests on 150 semiconductors to which it gave 1 to 4 eV, HSE06 missed the measured gap by 0.3 eV on average, and was up to about 1 eV too narrow in ionic ones."], "caution": "Some of these results are doubtful; see the notes after them.", "structure": {"cell": {"a": 8.549, "b": 4.199, "c": 9.481, "beta": 105.96}, "sites": [["Ba", "2e", 0.2069, 0.25, 0.2513], ["Y", "2e", 0.6803, 0.25, 0.1616], ["Au", "2e", 0.098, 0.25, 0.5895], ["Se", "2e", 0.0987, 0.25, 0.8684], ["Se", "2e", 0.5534, 0.25, 0.8479], ["Se", "2e", 0.7366, 0.25, 0.471]], "relaxed_in": "r²SCAN+rVV10", "starting_structure": "a calculated one from the Alexandria database"}, "values": {"refractive_index_at_long_wavelengths": 2.66, "electronic_permittivity": 7.1, "refractive_index_at_589_nm": 2.95, "refractive_index_at_589_nm_by_polarisation": {"along b": 2.86, "nearly perpendicular to the ab plane": 2.9, "at 3° from a": 3.1}, "birefringence_at_long_wavelengths": 0.061, "birefringence_at_589_nm": 0.248, "abbe_number": null, "onset_of_direct_absorption_at_1_per_μm_eV": 1.32, "onset_above_band_gap_eV": 0.11, "onset_of_direct_absorption_at_10_per_μm_eV": 3.03, "direct_absorption_at_589_nm_per_μm": 2.9, "efficiency_of_an_ideal_solar_cell_0.5_μm_thick_by_direct_absorption_percent": 24.9}, "ground_state": {"method": "r²SCAN+rVV10", "program": "dft", "energy_above_hull_meV_per_atom": 32, "magnetic_order": "none"}, "notes_on_the_results": {"notes": ["Every transition is moved up by 0.56 eV, which makes the least direct gap 1.26 eV, as in HSE06. The band gap in HSE06 is 1.21 eV, and without phonons nothing is absorbed between the two.", "The transition across r²SCAN+rVV10's least direct gap, at Γ, is weak: its Kane energy 2|p|²/m is 0.56 eV, as a mean over polarisations. The first transition at that point whose mean Kane energy is 1 eV or more lies 2.04 eV higher.", "Some polarisation reaches 1 per μm at 1.27 eV, and at 2.21 eV all of them do, a spread of 0.95 eV. The first polarisation lies along b and the last at 4° from c, 90° apart.", "Up to 8 eV, the mean ε₂, smoothed by 0.1 eV, has peaks of 0.45 at 1.4 eV, 8.9 at 4.2 eV and 8.8 at 7.1 eV.", "Light of 589 nm lies above the direct gap, so the index there is the real part of a complex one, which we haven't tested and which can change fast with the wavelength. The mean index rises by 0.0955 from 656 to 486 nm, for an Abbe number of 20.5, which doesn't count, since the crystal absorbs at or near those wavelengths.", "Sunlight (AM1.5G) offers 39.4 mA/cm² above the band gap of 1.21 eV, of which a film 500 nm thick on a mirror, with no reflection at its front, absorbs 29.7. With only the radiative loss of a perfect absorber with that gap, a film's efficiency would be 24.9%.", "The remaining notes are on the crystal's structure and ground state.", "Another structure of this formula, one built by analogy with a form of BaGdAuSe₃, in space group Cmcm, lies 16 meV per atom below the crystal.", "At its size, the gap in r²SCAN+rVV10 is typically 20 to 40% too narrow, by our tests, and can be under half the real one."]}, "run_times": {"this_property": ["HSE06 single point with band energies (12 atoms, 48 k-points, bands at 2 k-points): 38 s on 16 vCPUs (AMD EPYC).", "r²SCAN+rVV10 single point with independent-particle optics (12 atoms, 100 k-points, 50-point k-mesh for the optics, 167 bands, k·p interpolation between the k-points): 38 s on 16 vCPUs (AMD EPYC).", "r²SCAN+rVV10 single point with independent-particle optics (12 atoms, 100 k-points, 1 k-point for the optics, 39 empty bands): 18 s on 16 vCPUs (AMD EPYC).", "Together these used 25 vCPU-minutes."]}}